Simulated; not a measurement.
{"material": "amorphous SiO₂/largely crystalline HfO₂ with an oxide layer of 75% Sr and 25% Ta", "family": "dipole layers between amorphous silica and largely crystalline hafnia", "design": {"dopant": "Sr", "codopant": "Ta", "share": 25}, "added_cations_1e14_per_cm2": {"Sr": 5.44, "Ta": 1.81}, "method": "Learned potentials made this structure. NEP89 quenched the two films, and PET-MAD relaxed them, and then, with every mass set to 25 u, melted the middle of the stack at 5000 K, held it at 3200 K for 4.5 ps, cooled it to 1400 K in 9 ps and then to 100 K, and relaxed it. r²SCAN at 500 eV (PAW, Γ point, dipole correction) then relaxed it for up to 12 steps, towards 0.12 eV/Å. Atoms tagged 0 stayed where the potentials put them, and those tagged 2 moved as one body. The undoped stacks' and crystalline oxides' values were calculated beforehand in the DFT code, with the same PAW files. A threshold shift is the vacuum step of a blank, which is the same stack with a layer of HfO₂, less this stack's.", "check_against_measurements": "This method missed its check: for six elements, differences between mean shifts were 0.32 V off, where 0.25 was allowed and predicting no change gives 0.44. That supports a large change's direction, and not its size. The other quantities are unchecked. Measured with Sr alone, in other stacks: the most negative of five caps of unknown dose (Kirsch et al., Applied Physics Letters, 2008), whose shifts were 0.25 to 0.6 V in size (Sivasubramani et al., VLSI Symposium 2007).", "limits": "There is no silicon channel, gate metal or fixed charge, and the layer was put at the interface by hand. The potentials have no explicit long-range electrostatics. PET-MAD's energies favour large dipoles more than r²SCAN's do, so it probably exaggerates differences between layers. The slab's free faces can set its gap. The melt's height is fixed by an assumed volume for each oxide, which the added thickness mostly repeats.", "note": "This is one small glass. Its step scatters from glass to glass by 0.6 to 1.2 V, depending on the layer, so only the mean of many is a prediction. A state's shares are as the DFT code divides it among the atoms, and another division would give other shares.", "zero_of_the_shifts": "The blank only adds HfO₂ to HfO₂, which should shift nothing, yet its vacuum step lies 0.26 ± 0.05 V from that of the stack with no layer, for an unknown cause. So the zero of these shifts is unsure by about that much, and those from the blank were mostly more negative than the measured ones.", "threshold_shift_of_all_cells_V": {"mean": -0.908, "standard_error": 0.078, "cells": 128, "mean_from_the_stack_with_no_layer": -0.643}, "r2SCAN": {"vacuum_step_hafnia_less_silica_eV": -0.569, "slab_gap_eV": 3.754, "highest_filled_state_shares": {"Si": 0.0, "O": 0.94, "Hf": 0.04, "Ta": 0.0, "Sr": 0.01}, "lowest_empty_state_shares": {"Si": 0.04, "O": 0.53, "Hf": 0.2, "Ta": 0.15, "Sr": 0.07}, "threshold_shift_V": -1.21, "largest_force_left_eV_per_angstrom": 0.094, "dopants": {"Sr": {"effective_coordination_number": 4.83, "oxygen_bond_angstrom": 2.514, "share_of_its_oxygens_on_Si": 0.43, "share_of_its_oxygens_on_Hf": 0.52}, "Ta": {"effective_coordination_number": 4.99, "oxygen_bond_angstrom": 1.945, "share_of_its_oxygens_on_Si": 0.27, "share_of_its_oxygens_on_Hf": 0.64}}, "Si_O_Si_bridges": 44, "oxygens_on_one_Si": 8, "O_O_bonds": 0}, "structure_from_the_learned_potentials": {"cell_angstrom": [10.5, 10.5, 29.0], "elements": "Si O O Si O O O O O O O O O O Si O O O O Si O Si O Si O O O Si O O Si O Si Si O O O O O Si O O Si Si Si Si Si O O O O O O Si Si O O O Si Si Si Si O O O O O O Si Si O O O O O Hf O O Hf Hf O O O Hf Hf O Hf O Hf O O Hf O O O O O O O O O O Hf Hf O Hf O Hf Hf Hf O O Hf O O O O O O O O Hf O O O O O O Hf O O Hf O Hf Hf O Hf O Hf Hf Hf O O O Ta O O O Sr Sr O O O O Ta O O Sr O Sr Sr O Sr", "tags": "0110000011001011011111110101001001100110111010111110011011000011000001101222211212122212221112222212212111211111211122111211212112221111222121221111111111111111111", "positions_angstrom": [[5.218, 5.362, 7.84], [1.209, 6.525, 11.471], [8.161, 3.909, 9.068], [4.324, 3.213, 5.951], [1.137, 1.319, 5.767], [6.629, 0.207, 5.97], [0.399, 10.289, 7.921], [4.559, 6.758, 7.281], [1.542, 4.423, 12.658], [0.664, 1.712, 9.859], [2.836, 3.386, 5.31], [2.194, 7.564, 6.497], [0.788, 8.344, 9.892], [7.838, 1.337, 8.087], [0.135, 4.135, 11.809], [9.477, 6.394, 9.753], [4.456, 1.588, 6.08], [8.948, 9.308, 9.44], [3.446, 6.473, 13.006], [9.974, 1.547, 10.955], [5.659, 5.57, 9.328], [4.027, 10.161, 9.123], [2.857, 0.751, 9.071], [5.593, 8.891, 11.529], [0.028, 6.51, 5.349], [9.732, 0.066, 11.614], [10.154, 7.907, 7.502], [10.461, 7.22, 10.772], [5.563, 3.87, 5.075], [4.366, 4.037, 7.374], [4.548, 3.066, 10.786], [4.326, 9.26, 6.129], [7.028, 4.199, 5.777], [9.436, 4.927, 9.031], [9.412, 8.027, 11.735], [3.38, 8.829, 8.493], [7.637, 2.713, 5.985], [5.353, 7.375, 11.075], [4.409, 2.133, 12.066], [1.472, 2.885, 6.046], [4.731, 4.59, 11.384], [7.182, 9.465, 11.399], [4.319, 6.078, 14.414], [0.607, 7.782, 6.179], [1.867, 6.051, 12.904], [0.201, 0.11, 6.3], [8.768, 9.358, 11.05], [7.144, 5.597, 11.566], [9.499, 5.043, 12.496], [4.679, 9.863, 10.58], [3.653, 4.79, 15.014], [1.792, 2.91, 7.637], [9.182, 0.542, 5.988], [5.689, 5.804, 10.905], [7.506, 2.43, 9.315], [9.522, 5.233, 7.398], [5.951, 2.61, 9.878], [3.144, 3.106, 9.908], [10.381, 8.952, 8.734], [7.81, 1.194, 6.485], [5.103, 0.162, 6.522], [3.623, 8.076, 7.068], [0.031, 4.238, 10.138], [8.416, 1.842, 10.534], [5.194, 0.178, 8.129], [0.514, 9.245, 5.465], [6.644, 5.122, 7.072], [0.252, 3.848, 5.573], [9.777, 5.136, 5.811], [2.074, 2.164, 9.097], [10.364, 2.557, 12.166], [8.309, 4.967, 5.089], [0.194, 4.53, 20.178], [5.434, 8.424, 22.1], [5.435, 5.705, 21.916], [1.937, 6.96, 23.497], [1.936, 5.706, 21.916], [1.811, 0.65, 15.019], [8.865, 6.15, 19.616], [5.432, 1.704, 23.489], [5.224, 4.489, 18.336], [3.682, 0.411, 23.854], [7.498, 0.619, 15.284], [7.183, 9.542, 22.386], [0.184, 4.297, 22.403], [1.931, 3.179, 22.107], [1.871, 5.95, 19.714], [7.18, 2.852, 23.923], [8.93, 1.704, 23.492], [8.933, 3.183, 22.11], [8.675, 2.272, 18.92], [0.84, 0.43, 16.667], [6.989, 2.951, 16.519], [7.182, 8.106, 23.919], [1.927, 0.456, 21.902], [8.937, 5.711, 21.922], [8.93, 0.457, 21.903], [1.935, 8.426, 22.099], [8.969, 4.672, 18.128], [0.181, 2.851, 23.925], [5.432, 0.454, 21.902], [7.169, 4.475, 20.281], [3.683, 4.294, 22.396], [1.981, 0.625, 19.787], [6.976, 6.923, 19.574], [0.068, 3.178, 18.662], [3.685, 8.108, 23.918], [9.066, 0.511, 19.785], [5.642, 1.226, 16.55], [8.447, 2.294, 15.451], [3.726, 6.936, 19.613], [1.962, 4.398, 18.256], [5.434, 6.958, 23.498], [3.672, 9.808, 20.248], [3.594, 4.446, 20.27], [5.295, 10.117, 17.722], [7.18, 0.41, 23.858], [3.687, 5.663, 23.87], [7.225, 10.086, 20.188], [10.136, 2.267, 16.478], [4.825, 0.881, 14.86], [3.684, 9.543, 22.382], [0.548, 8.957, 16.273], [0.267, 1.782, 20.115], [7.184, 5.663, 23.876], [0.216, 9.735, 20.26], [8.934, 8.429, 22.108], [0.153, 7.093, 20.081], [5.36, 5.865, 19.885], [5.434, 3.178, 22.104], [0.192, 5.664, 23.879], [1.93, 1.704, 23.49], [8.383, 6.536, 14.55], [7.179, 3.554, 18.506], [5.379, 0.301, 19.71], [1.723, 1.949, 18.093], [0.185, 9.545, 22.384], [0.179, 0.41, 23.859], [8.936, 6.961, 23.504], [0.216, 8.515, 18.485], [7.183, 4.297, 22.401], [1.57, 7.041, 17.998], [3.681, 2.852, 23.919], [0.188, 8.107, 23.918], [7.747, 5.284, 13.368], [4.1, 2.503, 16.909], [6.08, 1.894, 18.743], [3.692, 1.82, 19.729], [3.627, 8.269, 17.665], [2.591, 8.991, 14.195], [1.908, 9.918, 18.184], [5.918, 5.885, 13.943], [1.177, 6.858, 14.076], [4.332, 7.454, 15.345], [3.54, 3.305, 18.512], [5.296, 9.179, 13.064], [9.14, 7.405, 18.021], [6.616, 8.294, 14.961], [9.669, 10.351, 18.013], [6.257, 1.043, 12.962], [3.123, 2.6, 14.296], [7.832, 3.452, 13.911], [10.415, 6.566, 16.014]]}, "structure_after_r2SCAN": {"cell_angstrom": [10.5, 10.5, 29.0], "elements": "Si O O Si O O O O O O O O O O Si O O O O Si O Si O Si O O O Si O O Si O Si Si O O O O O Si O O Si Si Si Si Si O O O O O O Si Si O O O Si Si Si Si O O O O O O Si Si O O O O O Hf O O Hf Hf O O O Hf Hf O Hf O Hf O O Hf O O O O O O O O O O Hf Hf O Hf O Hf Hf Hf O O Hf O O O O O O O O Hf O O O O O O Hf O O Hf O Hf Hf O Hf O Hf Hf Hf O O O Ta O O O Sr Sr O O O O Ta O O Sr O Sr Sr O Sr", "tags": "0110000011001011011111110101001001100110111010111110011011000011000001101222211212122212221112222212212111211111211122111211212112221111222121221111111111111111111", "positions_angstrom": [[5.218, 5.362, 7.84], [1.209, 6.484, 11.431], [8.134, 3.905, 9.052], [4.324, 3.213, 5.951], [1.137, 1.319, 5.767], [6.629, 0.207, 5.97], [0.399, 10.289, 7.921], [4.559, 6.758, 7.281], [1.528, 4.362, 12.59], [0.654, 1.686, 9.845], [2.836, 3.386, 5.31], [2.194, 7.564, 6.497], [0.782, 8.34, 9.894], [7.838, 1.337, 8.087], [0.103, 4.085, 11.782], [9.484, 6.374, 9.732], [4.456, 1.588, 6.08], [8.938, 9.292, 9.416], [3.432, 6.413, 12.958], [9.954, 1.512, 10.934], [5.662, 5.538, 9.321], [4.03, 10.159, 9.13], [2.864, 0.753, 9.084], [5.576, 8.839, 11.512], [0.028, 6.51, 5.349], [9.7, 0.034, 11.586], [10.154, 7.907, 7.502], [10.46, 7.191, 10.756], [5.563, 3.87, 5.075], [4.366, 4.037, 7.374], [4.524, 3.048, 10.766], [4.326, 9.26, 6.129], [7.028, 4.199, 5.777], [9.421, 4.907, 9.024], [9.404, 7.994, 11.711], [3.38, 8.829, 8.493], [7.637, 2.713, 5.985], [5.277, 7.349, 11.019], [4.35, 2.099, 12.022], [1.472, 2.885, 6.046], [4.733, 4.56, 11.37], [7.162, 9.411, 11.346], [4.272, 5.979, 14.372], [0.607, 7.782, 6.179], [1.863, 5.975, 12.855], [0.201, 0.11, 6.3], [8.748, 9.318, 11.026], [7.135, 5.633, 11.532], [9.471, 4.981, 12.476], [4.681, 9.856, 10.584], [3.554, 4.704, 14.941], [1.792, 2.91, 7.637], [9.182, 0.542, 5.988], [5.667, 5.788, 10.895], [7.49, 2.426, 9.31], [9.522, 5.233, 7.398], [5.936, 2.593, 9.867], [3.124, 3.124, 9.888], [10.381, 8.952, 8.734], [7.81, 1.194, 6.485], [5.103, 0.162, 6.522], [3.623, 8.076, 7.068], [0.006, 4.193, 10.112], [8.404, 1.838, 10.524], [5.194, 0.178, 8.129], [0.514, 9.245, 5.465], [6.644, 5.122, 7.072], [0.252, 3.848, 5.573], [9.777, 5.136, 5.811], [2.065, 2.16, 9.098], [10.355, 2.505, 12.15], [8.309, 4.967, 5.089], [0.088, 4.387, 20.05], [5.334, 8.271, 21.968], [5.336, 5.552, 21.784], [1.838, 6.806, 23.366], [1.837, 5.553, 21.784], [1.699, 0.531, 14.92], [8.773, 5.99, 19.497], [5.332, 1.551, 23.357], [5.133, 4.345, 18.209], [3.583, 0.258, 23.722], [7.434, 0.492, 15.162], [7.084, 9.389, 22.254], [0.085, 4.144, 22.272], [1.832, 3.026, 21.975], [1.768, 5.795, 19.598], [7.081, 2.698, 23.791], [8.831, 1.551, 23.36], [8.834, 3.029, 21.979], [8.561, 2.121, 18.816], [0.73, 0.285, 16.561], [6.908, 2.808, 16.401], [7.084, 7.953, 23.788], [1.828, 0.302, 21.771], [8.838, 5.557, 21.79], [8.831, 0.304, 21.771], [1.836, 8.273, 21.968], [8.876, 4.522, 17.996], [0.082, 2.698, 23.793], [5.333, 0.3, 21.77], [7.08, 4.34, 20.15], [3.584, 4.141, 22.264], [1.882, 0.476, 19.667], [6.877, 6.778, 19.417], [-0.041, 3.019, 18.55], [3.586, 7.954, 23.786], [8.965, 0.358, 19.659], [5.553, 1.113, 16.442], [8.367, 2.168, 15.333], [3.629, 6.768, 19.524], [1.859, 4.252, 18.13], [5.335, 6.805, 23.367], [3.579, 9.658, 20.101], [3.5, 4.278, 20.138], [5.223, 9.98, 17.584], [7.081, 0.256, 23.727], [3.588, 5.509, 23.739], [7.124, 9.941, 20.058], [10.033, 2.141, 16.369], [4.74, 0.792, 14.75], [3.585, 9.389, 22.25], [0.477, 8.807, 16.157], [0.161, 1.628, 19.99], [7.085, 5.51, 23.744], [0.117, 9.587, 20.125], [8.835, 8.276, 21.976], [0.057, 6.947, 19.964], [5.277, 5.714, 19.756], [5.335, 3.025, 21.972], [0.092, 5.51, 23.747], [1.831, 1.551, 23.358], [8.32, 6.459, 14.52], [7.086, 3.413, 18.38], [5.287, 0.159, 19.583], [1.617, 1.801, 17.976], [0.086, 9.391, 22.252], [0.08, 0.256, 23.727], [8.837, 6.808, 23.372], [0.122, 8.362, 18.362], [7.084, 4.143, 22.269], [1.492, 6.9, 17.89], [3.582, 2.699, 23.788], [0.089, 7.954, 23.786], [7.687, 5.223, 13.332], [4.01, 2.37, 16.789], [5.972, 1.765, 18.633], [3.588, 1.668, 19.597], [3.554, 8.14, 17.614], [2.505, 8.875, 14.191], [1.816, 9.773, 18.057], [5.86, 5.743, 13.907], [1.154, 6.759, 14.027], [4.3, 7.34, 15.312], [3.437, 3.164, 18.396], [5.323, 9.088, 13.056], [9.058, 7.243, 17.895], [6.577, 8.235, 15.032], [9.557, 10.199, 17.877], [6.188, 0.969, 12.887], [3.027, 2.496, 14.241], [7.762, 3.37, 13.822], [10.375, 6.374, 15.932]]}, "run_times": ["melt and quench of 2 cells with the learned potential PET-MAD, 64 runs (163 atoms): 2,571 to 5,003 s each on 4 vCPUs (AMD EPYC, Intel Xeon).", "r²SCAN relaxation, 128 runs (163 atoms): 130 to 856 s each on 16 vCPUs (AMD EPYC, Intel Xeon).", "HSE06 single point, 4 runs (163 atoms): 419 to 709 s each on 16 vCPUs (AMD EPYC, Intel Xeon)."]}